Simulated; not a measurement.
{"formula": "TlAgF4", "space_group": "Cmmm", "property": "electric field gradients and quadrupole couplings", "method": {"name": "r²SCAN", "program": "dft", "known_error": "In our tests on 74 crystals, 83 quadrupole couplings of various elements lay typically 10% from the measured ones, and within 25% four times in five, though small ones can be far off."}, "notes": ["The gradients are for atoms at rest. Vzz is the tensor's principal value of largest size. A site's number counts its element's sites in the structure's order.", "Spin–orbit coupling is left out, which can move the gradients at and beside Tl. In our tests it moved some heavy elements' by next to nothing, and Bi's in Bi₂Se₃ by over half.", "We haven't compared a gradient at Tl with measurement, so the known error doesn't cover it.", "The remaining notes are on the crystal's structure and ground state.", "r²SCAN puts Cu's and Ag's filled d levels too high, so such a compound's gap is typically 1 to 2 eV too narrow, and can close."], "caution": "Some of these results are doubtful; see the notes after them.", "values": {"sites": {"Tl": {"Vzz_1e21_V_per_m2": 24.6, "asymmetry": 0.82}, "Ag": {"Vzz_1e21_V_per_m2": -0.82, "asymmetry": 0.64, "Vzz_axis": "along a"}, "F1": {"Vzz_1e21_V_per_m2": 14.4, "asymmetry": 0.3}, "F2": {"Vzz_1e21_V_per_m2": -9.31, "asymmetry": 0.44}}}, "structure": {"cell": {"a": 7.401, "b": 7.581, "c": 3.573}, "sites": [["Tl", "2a", 0, 0, 0], ["Ag", "2c", 0.5, 0, 0.5], ["F", "4g", 0.2834, 0, 0], ["F", "4j", 0, 0.1825, 0.5]], "relaxed_in": "r²SCAN", "starting_structure": "a calculated one, made by putting other elements into a structure from the Materials Project or the Crystallography Open Database and relaxing it with the learned potential PET-OMat"}, "ground_state": {"method": "r²SCAN", "program": "dft", "energy_above_hull_meV_per_atom": 44, "magnetic_order": "none"}, "notes_on_the_results": {"notes": ["By Löwdin's projections, Ag's d orbitals hold 9.91 electrons, and dxy + dx²−y² − (dxz + dyz)/2 − dz² is −0.02, with z along the axis of Vzz. These counts move charge from anions to cations, so they compare only between sites with like neighbours, and to about 0.03 electron. A positive imbalance makes Vzz more positive, but uneven p orbitals, which aren't counted, often outweigh it.", "Where the asymmetry is near 1, Vzz's sign and axis say little.", "The remaining notes are on the crystal's structure and ground state.", "Another structure of this formula, one from Alexandria in space group Pnc2, lies 12 meV per atom below the crystal."]}, "run_times": {"this_property": ["r²SCAN single point with electric field gradients (6 atoms, 350 k-points): 14 s on 4 vCPUs (Intel Xeon).", "r²SCAN single point (6 atoms, 350 k-points): 13 s on 4 vCPUs (Intel Xeon).", "Together these used 1.8 vCPU-minutes."]}}